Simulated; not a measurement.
{"formula": "GaMoO3", "space_group": "C2/c", "property": "lattice thermal conductivity", "of": {"temperature_K": 300}, "method": {"name": "the phonons' Boltzmann equation with three-phonon, four-phonon and isotope scattering but none by spins, and wave-like tunnelling between branches, on forces from r²SCAN+U", "program": "The DFT code, phono3py 4.13 and FourPhonon 1.3, with our own scripts for the force constants", "known_error": "In our test of r²SCAN near 300 K on 44 crystals that are bonded in three dimensions, it lay typically 13% above single crystals' measured values and 50% above polycrystals', and one in ten was off by a factor of 2. None of those was a metal or a magnet, or held hydrogen."}, "notes": ["The conductivity is a mean over directions, for the perfect lattice as it is at 0 K, whether or not that survives to this temperature.", "The force constants were fitted to the forces in 34 randomly displaced supercells, with Born charges found by perturbation theory with PBEsol+U, on the crystal as relaxed in that, with a U of 4.38 eV on Mo.", "The strongest bonds set the cubic forces' share, which says little of a loosely held atom.", "The carriers' medians are weighted by the heat that each mode carries, and that of the free path needn't be the product of the other two. These medians follow whichever modes still carry the heat, so more scattering can raise them.", "Branches are counted from the lowest at each wavevector.", "The phonons' mesh has 350 wavevectors, and a listed mode's share of the heat is that of all its equivalent wavevectors together. The modes nearest Γ also stand for the longer waves that the mesh misses, so their shares, and those of the lowest frequencies, depend on the mesh.", "Tunnelling between branches is in the conductivity, and is left out of the shares of the heat and of the medians.", "The crystal is taken as perfectly ordered, and any mixing of its elements on one kind of site, as in a solid solution, would usually lower the conductivity, and greatly if their masses differ widely.", "An element's sites are numbered in the order in which the structure lists them.", "The heat capacity and the diffusivity too are the vibrations' alone.", "Wavevectors q are in the reciprocal axes of the conventional cell.", "The remaining notes are on the crystal's structure and ground state.", "The gap in r²SCAN+U may be too narrow, but a U on Mo or W can also open a gap in a crystal that is really a metal.", "r²SCAN+U can choose the wrong magnetic order, or give one to a crystal that really has none."], "caution": "The crystal's structure or ground state is in some doubt; see the notes after the results.", "structure": {"cell": {"a": 10.967, "b": 9.061, "c": 5.73, "beta": 114.02}, "sites": [["Ga", "8f", 0.2029, 0.0814, 0.1859], ["Mo", "4e", 0, 0.4068, 0.25], ["Mo", "4e", 0, 0.7631, 0.25], ["O", "8f", 0.1081, 0.2515, 0.1519], ["O", "8f", 0.1114, 0.4129, 0.6647], ["O", "8f", 0.1476, 0.0665, 0.8333]], "relaxed_in": "r²SCAN+U (U = 2.7 eV on Mo)", "starting_structure": "a calculated one from the Alexandria database"}, "values": {"conductivity_W_per_m_K": 14, "conductivity_by_axis_W_per_m_K": {"a": 15, "b": 12, "c": 17}, "principal_conductivities_W_per_m_K": [12, 14, 17], "isotopically_pure_conductivity_W_per_m_K": 15, "conductivity_in_100_nm_grains_W_per_m_K": 7.5, "conductivity_by_axis_within_one_100_nm_grain_W_per_m_K": {"a": 8.4, "b": 6.2, "c": 8.8}, "frequency_below_which_heat_is_carried_in_100_nm_grains_cm-1": {"50%": 80, "90%": 217}, "percent_of_heat_by_the_lowest_three_branches_in_100_nm_grains": 62, "lattice_thermal_diffusivity_mm2_per_s": 6.0, "isochoric_heat_capacity_MJ_per_m3_K": 2.39, "heat_carriers": {"median_free_path_nm": 110, "median_speed_km_per_s": 3.1, "median_lifetime_ps": 28, "percent_of_heat_capacity_that_carries_half_the_heat": 0.87}, "frequency_below_which_heat_is_carried_cm-1": {"50%": 58, "90%": 159}, "percent_of_heat_by_frequency_cm-1": {"0 to 25": 7, "25 to 50": 34, "50 to 75": 27, "75 to 100": 12, "100 to 125": 5, "125 to 150": 4, "150 to 175": 3, "175 to 200": 2, "200 to 225": 1, "over 225": 5}, "percent_of_heat_by_branch": {"1": 29, "2": 31, "3": 18, "4": 2, "5": 2, "6": 2, "7 to 60": 15}, "modes_that_carry_the_most_heat": [{"branch": 2, "at": "q = (1/5, 1/5, −1/7)", "equivalent_wavevectors": 4, "frequency_cm-1": 33, "speed_km_per_s": 3.7, "lifetime_ps": 98, "percent_of_heat": 2.8}, {"branch": 2, "at": "q = (1/5, 1/5, 0)", "equivalent_wavevectors": 4, "frequency_cm-1": 30, "speed_km_per_s": 3.7, "lifetime_ps": 93, "percent_of_heat": 2.4}, {"branch": 3, "at": "q = (1/5, 0, 0)", "equivalent_wavevectors": 2, "frequency_cm-1": 43, "speed_km_per_s": 6.3, "lifetime_ps": 56, "percent_of_heat": 2.2}, {"branch": 3, "at": "q = (0, 0, 1/7)", "equivalent_wavevectors": 2, "frequency_cm-1": 55, "speed_km_per_s": 5.9, "lifetime_ps": 48, "percent_of_heat": 2.1}, {"branch": 3, "at": "q = (0, 1/5, 0)", "equivalent_wavevectors": 2, "frequency_cm-1": 45, "speed_km_per_s": 6.0, "lifetime_ps": 47, "percent_of_heat": 2.0}, {"branch": 1, "at": "q = (0, 1/5, 1/7)", "equivalent_wavevectors": 4, "frequency_cm-1": 34, "speed_km_per_s": 3.9, "lifetime_ps": 65, "percent_of_heat": 2.0}, {"branch": 1, "at": "q = (1/5, 0, 0)", "equivalent_wavevectors": 2, "frequency_cm-1": 19, "speed_km_per_s": 3.1, "lifetime_ps": 200, "percent_of_heat": 2.0}, {"branch": 2, "at": "q = (0, 1/5, 1/7)", "equivalent_wavevectors": 4, "frequency_cm-1": 41, "speed_km_per_s": 3.6, "lifetime_ps": 67, "percent_of_heat": 1.8}], "heat_capacity_weighted_anharmonic_linewidth_percent_of_frequency": 1.1, "cubic_forces_at_classical_thermal_displacements_percent_of_harmonic": 16, "four_phonon_percent_of_heat_carrying_phonons_scattering": 10, "tunnelling_percent_of_conductivity": 3}, "ground_state": {"method": "r²SCAN+U", "program": "dft", "energy_above_hull_meV_per_atom": 92, "magnetic_order": "antiferromagnetic"}, "notes_on_the_results": {"notes": ["The direction of the lowest principal value lies along b.", "The forces are those of the antiferromagnetic state that was calculated, at 0 K. Its spins or orbitals then have less symmetry than the crystal, so the fit averages the force constants over their domains, and misses the harmonic forces by 1.1%. Heat that the spins carry is left out, and so is their scattering of phonons. That scattering would lower the lattice's part, above all where the spins are disordered. In our test at 300 K, MnF₂, MnO and MnTe, and NiO and Fe₂O₃ with a U, came out at 0.7 to 1.4 times their measured conductivities, but Cr₂O₃ at 3.4 times.", "The conductivity would be 11% higher without four-phonon scattering, and 1% lower in the relaxation-time approximation.", "Our own correction for the longest sound waves, which phono3py's mesh samples poorly, gives 15% of the conductivity.", "The grains' walls are taken to scatter every phonon. The conductivity in grains includes 0.38 W/(m K) of tunnelling, which was calculated again with the walls' scattering added to the modes' widths. The values by axis within one grain include tunnelling.", "By the fitted force constants, the lowest optical mode at Γ is 94 cm⁻¹, with 48% of its kinetic energy on Ga, 35% on Mo (23% on Mo2 and 13% on Mo1) and 17% on O; and the lowest mode of the waves that double the cell, at q = (1/2, 1/2, 0), is 51 cm⁻¹, with 46% of its kinetic energy on Mo (27% on Mo1 and 19% on Mo2), 35% on Ga and 19% on O. A mode can be low because its atoms are heavy, so these shares needn't show which atom is held most loosely.", "A separate calculation of its harmonic spectrum, by frozen waves, found no imaginary mode at its own wavevectors.", "The remaining notes are on the crystal's structure and ground state.", "The crystal lies 92 meV per atom above another structure of this formula, one from our own calculations in space group C2/m.", "In its magnetic order, a distortion strains the crystal by up to 0.8% and shifts atoms by up to 0.03 Å, which is averaged out in the structure that is given.", "A U works against bonds between atoms of Mo or W, and favours moments in their place. In this crystal, atoms of Mo or W have moments, and their polyhedra share edges or faces. Not all such neighbours really bond. But if these do, their moments, their couplings and the gap may be false, and a form with shorter bonds may be more stable. An oxide may also seem much more stable than it is: of 36 with such moments, the U lowered the energy above the hull in 28, and by over 100 meV per atom in 11."]}, "run_times": {"this_property": ["Drawing of randomly displaced supercells: 4 s on 4 vCPUs (AMD EPYC).", "r²SCAN+U single point, 40 runs (spin-polarised): from 34 s (120 atoms, 2 k-points) to 5.7 min (200 atoms, 4 k-points) on 16 vCPUs (AMD EPYC), summing to 71 min.", "PBEsol+U single point, 2 runs (40 atoms, spin-polarised): 11 s (18 k-points) and 32 s (80 k-points) on 16 vCPUs (AMD EPYC).", "PBEsol+U relaxation (40 atoms, 18 k-points, spin-polarised, 5 steps): 26 s on 16 vCPUs (AMD EPYC).", "PBEsol+U single point with band energies, 2 runs (40 atoms, 80 k-points, spin-polarised): 58 s (bands at 30 k-points) and 85 s (bands at 93 k-points) on 16 vCPUs (AMD EPYC).", "PBEsol+U DFPT permittivity and Born charges with their ground state (40 atoms, 36 k-points, further k-points of its own for the field's response, spin-polarised): 6.2 min on 16 vCPUs (AMD EPYC).", "phono3py and FourPhonon, phonon Boltzmann transport with three-phonon scattering and randomly sampled four-phonon processes, after a fit of force constants to given forces (20 atoms, 350 three-phonon q-points): 6.3 min on 16 vCPUs (AMD EPYC).", "Together these used 23 vCPU-hours."]}}